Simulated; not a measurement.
{"material": "Bi(0001) on NaCl(001) (rock salt structure)", "family": "metal films on oxides and halides", "design": {"metal": "Bi(0001)", "substrate": "NaCl(001)"}, "interface": "Bi(0001) on NaCl(001) (rock salt structure)", "metal_structure": "α-arsenic", "model": "A clean film on a clean face, at 0 K. It is strained to a common cell with at least six of its atoms to a layer, and never to a smaller one or a multiple of that, even where the two lattices match, so it usually meets the face at many different sites. The work of adhesion is the work to part them, or twice the metal's surface energy if that is less. The contact angle follows from it by the Young–Dupré equation.", "method": "r²SCAN+rVV10 with PAW, in the DFT code. The learned potential PET-MAD searched for the face's reconstruction and the film's placing, and DFT relaxed the lowest that it found, with the ceramic's lower half held and the film's outer layers rigid. There is no dipole correction. Each material's crystal, the ceramic's surface energy and the metal's were calculated once beforehand, and aren't among this design's timed runs. The crystals are from the DFT code, and a surface energy whose method isn't given above is from the DFT code.", "check_against_measurements": {"summary": "The work of adhesion was compared with published wetting, mostly read at second hand (Harding 1970, Ogino 1973, Li 1992, Gladkikh 2015, and others). Nearly all is of liquid drops, whose works were divided by 0.78, the median ratio of the liquids' measured tensions to the calculated surface energies. On 46 pairs, changes were 0.73 J/m² off, against 0.84 for predicting none, but changes of substrate alone were no better than predicting none, and Fe, Co and Ni on silica came out about 1 J/m² too low. So the least change is supported only for a change of metal. A single contact angle, fitted to all pairs, does better, at 0.60. Pairs that reacted in the laboratory were left out, though some are allowed here, such as Ti on MgO. The angle was not scored, and the height and the barrier are unchecked. Three pairs that were found later, on Y₂O₃ and BaTiO₃, were missed by 0.4 to 0.6 J/m², and leave those figures nearly as they are. Only 16 of the listed crystals were compared, so the rest are unchecked, as are films of Sb, Bi and compounds.", "properties": {"work of adhesion": {"bar": "missed, with an error in a change of 0.73 J/m² where at most 0.45 was allowed, and 73% of signs right where 80% were needed", "least_change_taken_as_resolved": "0.8 J/m²"}}, "failed": {"a work of adhesion's change between two substrates": "an error in a change of 0.68 J/m², against a bar of 0.45 and 0.60 for predicting no change"}}, "warnings": ["There is no spin–orbit coupling, which weakens the bonds of metallic bismuth, and lowers the conduction edge of a compound of lead or bismuth."], "work_of_adhesion_J_per_m2": 0.22, "work_to_part_J_per_m2": 0.22, "work_to_part_before_sides_relax_J_per_m2": 0.22, "work_to_part_by_PET_MAD_J_per_m2": 0.08, "given_back_as_sides_relax_J_per_m2": {"film": 0.0, "ceramic": 0.0}, "contact_angle_degrees": 108, "metal_surface_energy_J_per_m2": 0.31, "ceramic_surface_energy_mean_of_both_faces_J_per_m2": 0.27, "first_layer_above_highest_ceramic_atom_angstrom": 3.33, "first_layer_to_nearest_ceramic_atom": {"Bi–Na": {"least_angstrom": 3.46, "mean_angstrom": 3.6, "film_atoms": 7, "film_atoms_near_the_least": 6, "near_means_within_angstrom": 0.35}, "Bi–Cl": {"least_angstrom": 3.85, "mean_angstrom": 4.01, "film_atoms": 7, "film_atoms_near_the_least": 6, "near_means_within_angstrom": 0.35}}, "in_the_top_angstrom_of_a_cell_of_the_bare_face": "1 Cl and 1 Na", "area_angstrom2": 124.0, "film_principal_strains": [0.0055, -0.0048], "angle_as_laid_between_film_shortest_in_plane_bond_and_face_shortest_repeat_degrees": 0.0, "k_mesh": [3, 2, 1], "electron_barrier_with_HSE06_edges_eV": 2.99, "ceramic_HSE06_gap_on_its_mesh_eV": 6.65, "barrier_range_over_the_middle_atoms_eV": 0.06, "barrier_definition": "The bulk's HSE06 conduction edge, lined up on the electrostatic potential at the slab's middle atoms, less the slab's r²SCAN+rVV10 Fermi level. The range is the span of those atoms' line-ups. That span is between single sites of a thin, relaxed slab, and isn't the mean's error. In 173 test designs the innermost atoms alone moved the mean by at most about 0.25 eV.", "crystals": ["Bi is indexed in R-3m, with a = 4.521 Å, c = 12.034 Å, as DFT relaxed it. It started from the Crystallography Open Database's entry 9009658, which PET-MAD relaxed first."], "structure_relaxed_by_PET_MAD": {"cell_angstrom": [[-7.873, 0.0, 0.0], [-3.937, -15.746, 0.0], [0.0, 0.0, 30.07]], "elements": ["Na", "Na", "Na", "Na", "Na", "Na", "Na", "Na", "Cl", "Cl", "Cl", "Cl", "Cl", "Cl", "Cl", "Cl", "Na", "Na", "Na", "Na", "Na", "Na", "Na", "Na", "Cl", "Cl", "Cl", "Cl", "Cl", "Cl", "Cl", "Cl", "Na", "Na", "Na", "Na", "Na", "Na", "Na", "Na", "Cl", "Cl", "Cl", "Cl", "Cl", "Cl", "Cl", "Cl", "Bi", "Bi", "Bi", "Bi", "Bi", "Bi", "Bi", "Bi", "Bi", "Bi", "Bi", "Bi", "Bi", "Bi", "Bi", "Bi", "Bi", "Bi", "Bi", "Bi", "Bi", "Bi", "Bi", "Bi", "Bi", "Bi", "Bi", "Bi", "Bi", "Bi", "Bi", "Bi", "Bi", "Bi", "Bi", "Bi", "Bi", "Bi", "Bi", "Bi", "Bi", "Bi"], "positions_angstrom": [[-5.903, -9.841, 5.595], [-5.903, -5.904, 5.595], [-5.903, -1.968, 5.595], [-9.84, -9.841, 5.595], [-1.966, -5.904, 5.595], [-1.966, -1.968, 5.595], [-5.903, -13.778, 5.595], [-9.84, -13.778, 5.595], [-7.872, -11.81, 5.5], [-7.872, -7.873, 5.5], [-7.872, -3.936, 5.5], [-3.935, -11.81, 5.5], [-3.935, -7.873, 5.5], [-3.935, -3.936, 5.5], [-3.935, 0.0, 5.5], [-7.872, 0.0, 5.5], [-7.873, -11.81, 8.342], [-7.873, -7.873, 8.342], [-7.873, -3.937, 8.342], [-3.937, -11.81, 8.342], [-3.937, -7.873, 8.342], [-3.937, -3.937, 8.342], [-3.937, 0.0, 8.342], [0.0, 0.0, 8.342], [-5.905, -9.842, 8.342], [-5.905, -5.905, 8.342], [-5.905, -1.968, 8.342], [-9.842, -9.842, 8.342], [-1.968, -5.905, 8.342], [-1.968, -1.968, 8.342], [-5.905, -13.778, 8.342], [-9.842, -13.778, 8.342], [-5.905, -9.84, 11.091], [-5.905, -5.906, 11.082], [-5.906, -1.974, 11.084], [-9.842, -9.834, 11.085], [-1.968, -5.903, 11.086], [-1.969, -1.97, 11.091], [-5.906, -13.777, 11.092], [-9.843, -13.776, 11.086], [-7.871, -11.808, 11.195], [-7.871, -7.872, 11.191], [-7.872, -3.94, 11.191], [-3.937, -11.806, 11.207], [-3.937, -7.866, 11.184], [-3.935, -3.936, 11.19], [-7.871, -15.745, 11.196], [-11.81, -15.748, 11.208], [-5.809, -4.758, 14.76], [-1.879, -2.503, 14.765], [-5.802, -0.255, 14.757], [-5.812, -9.258, 14.767], [-9.749, -7.008, 14.763], [-5.82, -13.754, 14.765], [-9.74, -11.503, 14.759], [-7.131, -7.004, 16.357], [-3.194, -4.754, 16.358], [-7.131, -2.503, 16.352], [-7.128, -11.505, 16.366], [-3.194, -9.255, 16.361], [-3.192, -0.253, 16.366], [-11.07, -13.751, 16.344], [-8.464, -4.77, 18.946], [-4.527, -2.52, 18.946], [-0.591, -0.271, 18.946], [-8.464, -9.269, 18.946], [-4.527, -7.019, 18.946], [-8.464, -13.768, 18.946], [-4.527, -11.518, 18.946], [-5.839, -4.77, 20.559], [-1.903, -2.52, 20.559], [-5.839, -0.271, 20.559], [-5.839, -9.269, 20.559], [-9.776, -7.019, 20.559], [-5.839, -13.768, 20.559], [-9.776, -11.518, 20.559], [-7.152, -7.019, 22.957], [-3.215, -4.77, 22.957], [-7.152, -2.52, 22.957], [-7.152, -11.518, 22.957], [-3.215, -9.269, 22.957], [-3.215, -0.271, 22.957], [-11.088, -13.768, 22.957], [-8.464, -4.77, 24.57], [-4.527, -2.52, 24.57], [-0.591, -0.271, 24.57], [-8.464, -9.269, 24.57], [-4.527, -7.019, 24.57], [-8.464, -13.768, 24.57], [-4.527, -11.518, 24.57]]}, "structure_relaxed_by_DFT": {"cell_angstrom": [[-7.873, 0.0, 0.0], [-3.937, -15.746, 0.0], [0.0, 0.0, 30.07]], "elements": ["Na", "Na", "Na", "Na", "Na", "Na", "Na", "Na", "Cl", "Cl", "Cl", "Cl", "Cl", "Cl", "Cl", "Cl", "Na", "Na", "Na", "Na", "Na", "Na", "Na", "Na", "Cl", "Cl", "Cl", "Cl", "Cl", "Cl", "Cl", "Cl", "Na", "Na", "Na", "Na", "Na", "Na", "Na", "Na", "Cl", "Cl", "Cl", "Cl", "Cl", "Cl", "Cl", "Cl", "Bi", "Bi", "Bi", "Bi", "Bi", "Bi", "Bi", "Bi", "Bi", "Bi", "Bi", "Bi", "Bi", "Bi", "Bi", "Bi", "Bi", "Bi", "Bi", "Bi", "Bi", "Bi", "Bi", "Bi", "Bi", "Bi", "Bi", "Bi", "Bi", "Bi", "Bi", "Bi", "Bi", "Bi", "Bi", "Bi", "Bi", "Bi", "Bi", "Bi", "Bi", "Bi"], "positions_angstrom": [[-5.903, -9.841, 5.595], [-5.903, -5.904, 5.595], [-5.903, -1.968, 5.595], [-9.84, -9.841, 5.595], [-1.966, -5.904, 5.595], [-1.966, -1.968, 5.595], [-5.903, -13.778, 5.595], [-9.84, -13.778, 5.595], [-7.872, -11.81, 5.5], [-7.872, -7.873, 5.5], [-7.872, -3.936, 5.5], [-3.935, -11.81, 5.5], [-3.935, -7.873, 5.5], [-3.935, -3.936, 5.5], [-3.935, 0.0, 5.5], [-7.872, 0.0, 5.5], [-7.873, -11.81, 8.342], [-7.873, -7.873, 8.342], [-7.873, -3.937, 8.342], [-3.937, -11.81, 8.342], [-3.937, -7.873, 8.342], [-3.937, -3.937, 8.342], [-3.937, 0.0, 8.342], [0.0, 0.0, 8.342], [-5.905, -9.842, 8.342], [-5.905, -5.905, 8.342], [-5.905, -1.968, 8.342], [-9.842, -9.842, 8.342], [-1.968, -5.905, 8.342], [-1.968, -1.968, 8.342], [-5.905, -13.778, 8.342], [-9.842, -13.778, 8.342], [-5.9, -9.85, 11.072], [-5.903, -5.915, 11.087], [-5.903, -1.972, 11.096], [-9.84, -9.839, 11.096], [-1.966, -5.898, 11.086], [-1.964, -1.963, 11.072], [-5.899, -13.779, 11.073], [-9.833, -13.779, 11.072], [-7.864, -11.813, 11.154], [-7.868, -7.88, 11.162], [-7.869, -3.938, 11.178], [-3.933, -11.811, 11.172], [-3.934, -7.873, 11.171], [-3.931, -3.932, 11.161], [-7.864, -15.745, 11.153], [-11.806, -15.747, 11.172], [-5.812, -4.775, 14.494], [-1.896, -2.51, 14.506], [-5.81, -0.253, 14.502], [-5.83, -9.268, 14.507], [-9.752, -7.007, 14.498], [-5.828, -13.762, 14.528], [-9.747, -11.524, 14.503], [-7.143, -7.013, 16.112], [-3.206, -4.766, 16.114], [-7.144, -2.519, 16.085], [-7.143, -11.509, 16.128], [-3.207, -9.263, 16.096], [-3.206, -0.268, 16.128], [-11.086, -13.762, 16.128], [-8.474, -4.763, 18.597], [-4.538, -2.513, 18.597], [-0.601, -0.264, 18.597], [-8.474, -9.262, 18.597], [-4.538, -7.012, 18.597], [-8.474, -13.761, 18.597], [-4.538, -11.511, 18.597], [-5.85, -4.763, 20.21], [-1.914, -2.513, 20.21], [-5.85, -0.264, 20.21], [-5.85, -9.262, 20.21], [-9.787, -7.012, 20.21], [-5.85, -13.761, 20.21], [-9.787, -11.511, 20.21], [-7.162, -7.012, 22.608], [-3.226, -4.763, 22.608], [-7.162, -2.513, 22.608], [-7.162, -11.511, 22.608], [-3.226, -9.262, 22.608], [-3.226, -0.264, 22.608], [-11.099, -13.761, 22.608], [-8.474, -4.763, 24.221], [-4.538, -2.513, 24.221], [-0.601, -0.264, 24.221], [-8.474, -9.262, 24.221], [-4.538, -7.012, 24.221], [-8.474, -13.761, 24.221], [-4.538, -11.511, 24.221]]}, "run_times": ["search of a film's placings with PET-MAD (90 atoms): 63 s on 16 vCPUs (AMD EPYC).", "r²SCAN+rVV10 relaxation of a slab, 5 runs (42 to 90 atoms): 41 to 184 s each on 16 vCPUs (AMD EPYC, Intel Xeon).", "r²SCAN+rVV10 relaxation of a joined cell (90 atoms): 169 s on 16 vCPUs (Intel Xeon).", "r²SCAN+rVV10 relaxation of a bare slab, 2 runs (48 atoms): 24 to 47 s each on 16 vCPUs (AMD EPYC, Intel Xeon).", "r²SCAN+rVV10 relaxation of a bare film in the DFT code, 2 runs (42 atoms): 51 to 55 s each on 16 vCPUs (AMD EPYC, Intel Xeon).", "r²SCAN+rVV10 single point of a crystal (2 atoms): 5 s on 16 vCPUs (Intel Xeon).", "HSE06 single point of a crystal (2 atoms): 12 s on 16 vCPUs (Intel Xeon).", "r²SCAN+rVV10 single point of a joined cell (90 atoms): 34 s on 16 vCPUs (AMD EPYC)."]}